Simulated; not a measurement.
{"formula": "CaCu3Ga2Sb2O12", "space_group": "Pn-3", "property": "lattice thermal conductivity", "of": {"temperature_K": 600}, "method": {"name": "the phonons' Boltzmann equation with three-phonon, four-phonon and isotope scattering but none by spins, and wave-like tunnelling between branches, on forces from r²SCAN", "program": "The DFT code, phono3py 4.13 and FourPhonon 1.3, with our own scripts for the force constants", "known_error": "In our test of r²SCAN near 300 K on 44 crystals that are bonded in three dimensions, it lay typically 13% above single crystals' measured values and 50% above polycrystals', and one in ten was off by a factor of 2. None of those was a metal or a magnet, or held hydrogen."}, "notes": ["The crystal is taken as perfectly ordered, and any mixing of its elements on one kind of site, as in a solid solution, would usually lower the conductivity, and greatly if their masses differ widely.", "The conductivity is a mean over directions, for the perfect lattice as it is at 0 K, whether or not that survives to this temperature.", "The force constants were fitted to the forces in 36 randomly displaced supercells, with Born charges found by perturbation theory with PBEsol+U, on the crystal as relaxed in that, with a U of 7 eV on Cu.", "The forces are those of the ferromagnetic state that was calculated, at 0 K. Heat that the spins carry is left out, and so is their scattering of phonons. That scattering would lower the lattice's part, above all where the spins are disordered. In our test at 300 K, MnF₂, MnO and MnTe, and NiO and Fe₂O₃ with a U, came out at 0.7 to 1.4 times their measured conductivities, but Cr₂O₃ at 3.4 times.", "The strongest bonds set the cubic forces' share, which says little of a loosely held atom.", "The carriers' medians are weighted by the heat that each mode carries, and that of the free path needn't be the product of the other two. These medians follow whichever modes still carry the heat, so more scattering can raise them.", "Branches are counted from the lowest at each wavevector.", "The phonons' mesh has 125 wavevectors, and a listed mode's share of the heat is that of all its equivalent wavevectors together. The modes nearest Γ also stand for the longer waves that the mesh misses, so their shares, and those of the lowest frequencies, depend on the mesh.", "Tunnelling between branches is in the conductivity, and is left out of the shares of the heat and of the medians.", "The grains' walls are taken to scatter every phonon.", "The heat capacity and the diffusivity too are the vibrations' alone.", "Wavevectors q are in the reciprocal axes of the conventional cell.", "The values leave out spin–orbit coupling.", "The remaining notes are on the crystal's structure and ground state.", "r²SCAN can choose the wrong magnetic order, or give one to a crystal that really has none."], "caution": "The crystal's structure or ground state is in some doubt; see the notes after the results.", "structure": {"origin_choice": 2, "cell": {"a": 7.458}, "sites": [["Ca", "2a", 0.25, 0.25, 0.25], ["Cu", "6d", 0.25, 0.75, 0.75], ["Ga", "4b", 0, 0, 0], ["Sb", "4c", 0.5, 0.5, 0.5], ["O", "24h", 0.0543, 0.573, 0.7498]], "relaxed_in": "r²SCAN", "starting_structure": "a calculated one from the Open Quantum Materials Database"}, "values": {"conductivity_W_per_m_K": 4.4, "isotopically_pure_conductivity_W_per_m_K": 4.4, "conductivity_in_100_nm_grains_W_per_m_K": 3.5, "frequency_below_which_heat_is_carried_in_100_nm_grains_cm-1": {"50%": 85, "90%": 210}, "percent_of_heat_by_the_lowest_three_branches_in_100_nm_grains": 72, "lattice_thermal_diffusivity_mm2_per_s": 1.2, "isochoric_heat_capacity_MJ_per_m3_K": 3.7, "heat_carriers": {"median_free_path_nm": 25, "median_speed_km_per_s": 3.8, "median_lifetime_ps": 4.9, "percent_of_heat_capacity_that_carries_half_the_heat": 0.45}, "frequency_below_which_heat_is_carried_cm-1": {"50%": 77, "90%": 188}, "percent_of_heat_by_frequency_cm-1": {"0 to 50": 24, "50 to 100": 47, "100 to 150": 16, "150 to 200": 4, "200 to 250": 4, "250 to 300": 1, "over 300": 4}, "percent_of_heat_by_branch": {"1": 28, "2": 24, "3": 26, "4": 3, "5": 2, "6": 1, "7 to 120": 17}, "modes_that_carry_the_most_heat": [{"branch": 3, "at": "q = (1/5, 0, 0)", "equivalent_wavevectors": 6, "frequency_cm-1": 66, "speed_km_per_s": 7.1, "lifetime_ps": 7.7, "percent_of_heat": 9.8}, {"branch": 3, "at": "q = (1/5, 1/5, 0)", "equivalent_wavevectors": 12, "frequency_cm-1": 91, "speed_km_per_s": 6.7, "lifetime_ps": 4.9, "percent_of_heat": 9.6}, {"branch": 1, "at": "q = (1/5, 1/5, 0)", "equivalent_wavevectors": 12, "frequency_cm-1": 50, "speed_km_per_s": 3.8, "lifetime_ps": 13, "percent_of_heat": 8.1}, {"branch": 1, "at": "q = (1/5, 0, 0)", "equivalent_wavevectors": 6, "frequency_cm-1": 35, "speed_km_per_s": 3.9, "lifetime_ps": 21, "percent_of_heat": 8.1}, {"branch": 2, "at": "q = (1/5, 0, 0)", "equivalent_wavevectors": 6, "frequency_cm-1": 35, "speed_km_per_s": 3.9, "lifetime_ps": 20, "percent_of_heat": 7.5}, {"branch": 3, "at": "q = (1/5, 1/5, 1/5)", "equivalent_wavevectors": 8, "frequency_cm-1": 109, "speed_km_per_s": 6.1, "lifetime_ps": 4.8, "percent_of_heat": 4.7}, {"branch": 2, "at": "q = (1/5, 1/5, 0)", "equivalent_wavevectors": 12, "frequency_cm-1": 51, "speed_km_per_s": 3.8, "lifetime_ps": 7.2, "percent_of_heat": 4.5}, {"branch": 2, "at": "q = (2/5, 1/5, 1/5)", "equivalent_wavevectors": 24, "frequency_cm-1": 84, "speed_km_per_s": 3.4, "lifetime_ps": 3.3, "percent_of_heat": 2.6}], "heat_capacity_weighted_anharmonic_linewidth_percent_of_frequency": 3.6, "cubic_forces_at_classical_thermal_displacements_percent_of_harmonic": 20, "four_phonon_percent_of_heat_carrying_phonons_scattering": 9, "tunnelling_percent_of_conductivity": 22}, "ground_state": {"method": "r²SCAN", "program": "dft", "energy_above_hull_meV_per_atom": 32, "magnetic_order": "ferromagnetic"}, "notes_on_the_results": {"notes": ["The conductivity would be 9% higher without four-phonon scattering, and unchanged in the relaxation-time approximation.", "Our own correction for the longest sound waves, which phono3py's mesh samples poorly, gives 16% of the conductivity.", "Tunnelling isn't calculated again for the mean values without four-phonon scattering, with one isotope of each element and in grains, but is held at 0.97 W/(m K).", "By the fitted force constants, the lowest optical mode at Γ is 109 cm⁻¹, with 45% of its kinetic energy on Sb, 33% on O and 12% on Ca; and the lowest mode of the waves that double the cell, at X, is 83 cm⁻¹, moving the atoms mostly across the wavevector, with 35% of its kinetic energy on Sb, 23% on O, 21% on Cu and 18% on Ga.", "A separate calculation of its harmonic spectrum, by frozen waves, found no imaginary mode at its own wavevectors.", "The remaining notes are on the crystal's structure and ground state.", "Without a U, the gap in r²SCAN of a compound with moments on an open d shell can be several times too narrow."]}, "run_times": {"this_property": ["Drawing of randomly displaced supercells: 3 s on 4 vCPUs (Intel Xeon).", "r²SCAN single point, 40 runs (spin-polarised): from 55 s (120 atoms, 6 k-points) to 7.0 min (200 atoms, 12 k-points) on 16 vCPUs (AMD EPYC), summing to 75 min.", "PBEsol+U single point, 2 runs (40 atoms, 3×3×3 k-mesh, spin-polarised): 17 s each on 4 vCPUs (AMD EPYC).", "PBEsol+U single point (40 atoms, 5×5×5 k-mesh, spin-polarised): 18 s on 16 vCPUs (AMD EPYC).", "PBEsol+U search for the lowest filling of the orbitals (40 atoms, 2×2×2 k-mesh, spin-polarised, light settings): 1.9 min on 4 vCPUs (AMD EPYC).", "PBEsol+U relaxation (40 atoms, 3×3×3 k-mesh, spin-polarised, 5 steps): 15 s on 16 vCPUs (AMD EPYC).", "PBEsol+U single point with band energies, 3 runs (40 atoms, 5×5×5 k-mesh, spin-polarised): from 18 s (bands at 10 k-points) to 22 s (bands at 9 k-points) on 16 vCPUs (AMD EPYC), summing to 59 s.", "PBEsol+U DFPT permittivity and Born charges with their ground state (40 atoms, 54 k-points, 96-point k-mesh for the field's response in a reduced basis, spin-polarised): 8.2 min on 32 vCPUs (AMD EPYC).", "phono3py and FourPhonon, phonon Boltzmann transport with three-phonon scattering and randomly sampled four-phonon processes, after a fit of force constants to given forces (40 atoms, 125 three-phonon q-points): 2.0 min on 16 vCPUs (Intel Xeon).", "Together these used 26 vCPU-hours."]}}